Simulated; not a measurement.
{"material": "amorphous Hf₃₁La₂₉Al₂₇Y₁₃ oxide", "family": "amorphous high-κ oxides", "design": {"base": "Hf", "second": "La", "second_percent": 29, "third": "Al", "third_percent": 27, "fourth": "Y", "fourth_percent": 13, "nitrogen": 0}, "nominal_atomic_percent": {"Al": 10.17, "Hf": 11.68, "La": 10.92, "O": 62.34, "Y": 4.9}, "method": "The learned potential PET-MAD-S 1.6 cooled 6 melts of about 100 atoms (starting temperature 4100 to 4500 K) at 91 to 99 K/ps, with its pressure corrected to DFT's, to 45% of their starting temperature, and then to 300 K in a few ps. r²SCAN+rVV10 then relaxed each glass's atoms and volume at 0 K. Springs kept the hot anions from pairing. So fast a quench leaves more disorder than a real glass has, and the composition may really crystallise or unmix. VASP then calculated the cells in r²SCAN+rVV10 at one k-point, without spin. A cell counts as relaxed if no force is over 0.15 eV/Å. A learned potential proposes how the ions follow a strain or a field, and directions in which it slides are pinned. That can leave one cell's modulus a fifth too high. The moduli are Voigt's averages, an upper bound. Neighbours are counted within 1.32 times the cation's usual distance to its three nearest anions, and their means are over the cations. The mean bond length averages each kind of bond's median. The formation energy is from the elements' crystals and molecules, whose runs had their own cutoff and k-meshes, with no correction. The electrons' responses are plain r²SCAN's. The spectrum is of independent electrons on a finer mesh, with the empty bands raised by HSE06's shift. Tauc's line is fitted where α is 30,000 to 200,000 per cm, and no gap is given where it ends well below the cells' lowest transitions. The index is at 633 nm, from ε∞ in a finite field, with that spectrum's dispersion.", "check_against_measurements": {"summary": "Against measurements on dense films and bulk glasses of oxides and oxynitrides, this method's mean error, and its root-mean-square error in a change, were: density 1% low and 5% (45 cases); Young's modulus 18% low and 21% (29 cases); index 1% high and 3% (34 cases); dielectric constant κ 3% low and 37% (76 cases); Tauc gap 13% low and 23% (31 cases, and 1 with no value). Over amorphous materials of all sorts, they were 1% high and 2% for 50 bond lengths, and 1% high and 13% for 53 coordination numbers. No formation energy or thermal conductivity was compared.", "properties": {"density": {"bar": "met", "least_change_taken_as_resolved": "12%"}, "Young's modulus": {"bar": "missed, with an error in a change of 21% (23% among films), against a bar of 11% and 64% for predicting no change", "least_change_taken_as_resolved": "26%"}, "refractive index": {"bar": "missed, with an error in a change of 4.1% among films, against a bar of 3.5% and 19% for predicting no change", "least_change_taken_as_resolved": "7%"}, "dielectric constant κ": {"bar": "missed, with an error in a change of 37% (45% among films), against a bar of 15% and 90% for predicting no change", "least_change_taken_as_resolved": "57%"}, "Tauc gap": {"bar": "missed, with an error in a change of 23%, against a bar of 9% and 39% for predicting no change", "least_change_taken_as_resolved": "26%"}, "mean bond length": {"bar": "missed, with an error in a change of 2.7% among films, against a bar of 2% and 22% for predicting no change", "least_change_taken_as_resolved": "4%"}, "mean coordination number": {"bar": "missed, with an error in a change of 13% (15% among films), against a bar of 10% and 69% for predicting no change", "least_change_taken_as_resolved": "17%"}}}, "density_g_per_cm3": {"mean": 6.345, "standard_error": 0.032, "cells": 6}, "youngs_modulus_gpa": {"mean": 102.338, "standard_error": 4.792, "cells": 6}, "refractive_index": {"mean": 1.95, "standard_error": 0.005, "cells": 4}, "static_dielectric_constant": {"mean": 18.212, "standard_error": 0.576, "cells": 4}, "tauc_gap_ev": {"mean": 5.538, "standard_error": 0.057, "cells": 4}, "mean_coordination": {"mean": 5.938, "standard_error": 0.038, "cells": 6}, "mean_bond_length_angstrom": {"mean": 2.202, "standard_error": 0.006, "cells": 6}, "formation_energy_ev_per_atom": {"mean": -3.622, "standard_error": 0.005, "cells": 6}, "reuss_lower_bound_on_youngs_modulus_gpa": 79.418, "neighbours": {"Al": {"O": {"number": 4.361, "median_distance_angstrom": 1.78}}, "Hf": {"O": {"number": 5.986, "median_distance_angstrom": 2.093}}, "La": {"O": {"number": 7.152, "median_distance_angstrom": 2.499}}, "O": {"Al": {"number": 0.711, "median_distance_angstrom": 1.78}, "Hf": {"number": 1.12, "median_distance_angstrom": 2.093}, "La": {"number": 1.262, "median_distance_angstrom": 2.499}, "Y": {"number": 0.495, "median_distance_angstrom": 2.296}}, "Y": {"O": {"number": 6.379, "median_distance_angstrom": 2.296}}}, "spectrum": {"note": "Near and below the gap it includes the defect states that so fast a quench leaves.", "photon_energy_ev": [4.5, 5.0, 5.5, 6.0, 6.5, 7.0, 7.5, 8.0, 8.5], "epsilon_2": [0.0, 0.002, 0.044, 0.268, 0.964, 2.279, 3.428, 4.043, 4.312]}, "notes_on_the_results": {"remarks": ["HSE06's highest filled and lowest empty levels at Γ, which may be a defect's, lie 4.81, 5.22, 5.22, 5.19 eV apart in the cells. It puts the six levels on each side of the gap 1.14 eV further apart, on average, than r²SCAN does.", "Tauc's line is fitted to the cells' mean r²SCAN spectrum of independent electrons, raised by that much, where α is 30,000 to 200,000 cm⁻¹. α first reaches 10,000 cm⁻¹ at 5.65 eV and 100,000 cm⁻¹ at 6.40 eV.", "The cells' own indices are 1.964, 1.939, 1.946, 1.950, and those cells' mean density is 6.317 g/cm³."]}, "run_times": ["melt and quench on the learned potential PET-MAD-S 1.6 (with VASP's single points, to correct its pressure), 6 runs (98 to 101 atoms): 6,539 to 8,819 s each on 4 vCPUs (AMD EPYC).", "r²SCAN+rVV10 relaxation in VASP, 6 runs (98 to 101 atoms): 374 to 2,736 s each on 16 vCPUs (AMD EPYC, Intel Xeon).", "r²SCAN response to a field in VASP, 4 runs (98 to 101 atoms): 1,539 to 4,202 s each on 16 vCPUs (AMD EPYC, Intel Xeon).", "r²SCAN+rVV10 force constants in VASP, 4 runs (98 to 101 atoms): 1,258 to 1,670 s each on 16 vCPUs (AMD EPYC).", "r²SCAN+rVV10 elastic constants in VASP, 6 runs (98 to 101 atoms): 1,131 to 4,990 s each on 16 vCPUs (AMD EPYC, Intel Xeon).", "HSE06 levels in VASP, 4 runs (98 to 101 atoms): 273 to 1,046 s each on 16 vCPUs (AMD EPYC, Intel Xeon).", "r²SCAN optical spectrum in VASP, 4 runs (98 to 101 atoms): 1,067 to 1,429 s each on 16 vCPUs (AMD EPYC, Intel Xeon)."]}